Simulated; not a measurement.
{"formula": "MgH2", "space_group": "P4_2/mnm", "property": "relaxed structure and ground state", "method": {"name": "MS2", "program": "VASP 6.6.1", "in_general": "The crystal is relaxed with density functional theory in VASP, a plane-wave PAW code, using MS2, a meta-GGA functional, with spin. DFT starts from a learned potential's guess (PET-MAD or PET-OMat) where that lies near the starting structure, and from the starting structure too where the guess goes far. A few collinear magnetic orders are tried wherever a moment survives, and the relaxation keeps the starting symmetry unless such an order lowers it. All this is at 0 K, for perfectly ordered crystals, without zero-point energy, spin–orbit coupling, a Hubbard U or long-range dispersion forces. VASP gives the energies, forces and stresses, and our own optimiser moves the atoms and the cell, with the stress corrected for the finite cutoff. In our tests, runs on one structure settled in states up to 0.17 eV per atom apart, and volumes were up to 8% too small."}, "structure": {"cell": {"a": 4.467, "c": 2.984}, "sites": [["Mg", "2a", 0, 0, 0], ["H", "4f", 0.3043, 0.3043, 0]], "relaxed_in": "MS2", "starting_structure": "a measured one from the Crystallography Open Database", "before_relaxation": {"space_group": "P4_2/mnm", "cell": {"a": 4.517, "c": 3.021}, "sites": [["Mg", "2a", 0, 0, 0], ["H", "4f", 0.306, 0.306, 0]]}}, "values": {"volume_Å3_per_atom": 9.92, "density_g_per_cm3": 1.47, "formation_energy_eV_per_atom": -0.312, "band_gap_eV": 4.31, "least_direct_gap_eV": 5.19, "magnetic_order": "none"}, "measured": ["Measured at an unlisted temperature: a = 4.517 Å and c = 3.021 Å (Ellinger et al., Journal of the American Chemical Society 77, 2647, 1955; COD 4124639). The relaxed volume is 3.4% smaller. In the measured cell, the relaxed fractional coordinates put every atom within 0.02 Å of its measured place."], "notes_on_the_results": {"notes": ["Relaxed MgH₂: space group P4_2/mnm, 6 atoms in the primitive cell, 9.92 Å³ per atom, 1.47 g/cm³", "Neighbours: Mg has 6 H (2 at 1.92 and 4 at 1.94 Å) [MgH₆ octahedron, angles 79 to 101°]. H has 3 Mg (1 at 1.92 and 2 at 1.94 Å). The shortest Mg–Mg distance is 2.98 Å.", "Formation energy: −0.312 eV per atom, from hcp Mg (space group P6_3/mmc) and H₂ molecules.", "Magnetism: no moments survive from a start with parallel spins.", "Band gap (MS2): 4.31 eV, indirect, from a point near k = (0.14, 0.14, 0.04) to a point near k = (0.4, 0.4, 0.5). The least direct gap is 5.19 eV, at a point near k = (0.36, 0.36, 0.5). Here k is in the reciprocal axes of the conventional cell."]}, "run_times": {"this_calculation": ["VASP, MS2 single point, 2 runs (6 atoms): 18 s (72 k-points, spin-polarised, light settings) and 20 s (320 k-points) on 4 vCPUs (Intel Xeon).", "The learned potential PET-OMat, finite-difference Hessian to precondition DFT's relaxation (6 atoms): 10 s on 4 vCPUs (Intel Xeon).", "VASP, MS2 relaxation (6 atoms, 72 k-points, 3 steps): 31 s on 4 vCPUs (Intel Xeon).", "VASP, MS2 single point with band energies (6 atoms, 144 k-points, bands at 142 k-points): 73 s on 4 vCPUs (AMD EPYC).", "Together these used 10 vCPU-minutes."]}}